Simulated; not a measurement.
{"formula": "YbPO4", "space_group": "I4_1/amd", "property": "a calculation that gave no result", "of": "the optical frequencies, with the atoms that move in each", "method": {"name": "lattice dynamics at Γ, starting from the crystal as relaxed in optB86b-vdW", "program": "VASP 6.6.1", "in_general": "The harmonic frequencies at the zone centre of the primitive cell are calculated in the ground state's own method and magnetic order, for a metal or an insulator. They leave out the longitudinal shift, anharmonicity and the rest of the zone, so they can't show that a crystal is stable. Against 15 or more crystals' measurements, r²SCAN's and HSE06's highest frequency was typically 2 or 3% off, more if soft. Our DFT code gives the force constants, or VASP the forces on displaced atoms, from which our own scripts take them. The scripts impose the crystal's symmetry and the acoustic sum rule, and find the modes."}, "notes": ["Its times may leave out other runs that it had begun."], "structure": {"origin_choice": 2, "cell": {"a": 6.858, "c": 6.028}, "sites": [["Yb", "4a", 0, 0.75, 0.125], ["P", "4b", 0, 0.25, 0.375], ["O", "16h", 0, 0.0735, 0.2142]], "relaxed_in": "optB86b-vdW", "starting_structure": "a measured one from the Crystallography Open Database"}, "notes_on_the_results": {"notes": ["It was stopped before it finished."]}, "run_times": {"this_calculation": ["VASP, optB86b-vdW forces in one displaced cell for Γ phonons, unfinished (12 atoms, 9×9×9 k-mesh, spin-polarised): 4.0 h on 16 vCPUs (AMD EPYC)."]}}